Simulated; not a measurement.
{"material": "Pt(001) on ReB₂(10−10) (rhenium diboride structure)", "family": "metal films on borides", "design": {"metal": "Pt(001)", "substrate": "ReB2(10-10)"}, "interface": "Pt(001) on ReB₂(10−10) (rhenium diboride structure)", "metal_structure": "fcc", "model": "A clean film on a clean face, at 0 K. It is strained to a common cell with at least six of its atoms to a layer, and never to a smaller one or a multiple of that, even where the two lattices match, so it usually meets the face at many different sites. The work of adhesion is the work to part them, or twice the metal's surface energy if that is less. The contact angle follows from it by the Young–Dupré equation.", "method": "r²SCAN+rVV10 with PAW at 450 eV, in the DFT code. The learned potential PET-MAD searched for the face's reconstruction and the film's placing, and DFT relaxed the lowest that it found, with the ceramic's lower half held and the film's outer layers rigid. There is no dipole correction. Each material's crystal and surface energy, and an insulator's band edges, were calculated once beforehand, and aren't among this design's timed runs.", "check_against_measurements": {"summary": "The work of adhesion was compared with published wetting, mostly read at second hand (Samsonov 1973, Passerone 2006 and 2007, and others). Nearly all is of liquid drops, whose works were divided by 0.78, the median ratio of the liquids' measured tensions to the calculated surface energies. On 18 pairs, changes were 1.21 J/m² off, against 1.36 for predicting none. All 18 were calculated to wet fully, though 13 were measured at over 90°, perhaps on oxidised faces. Each value is then twice the metal's surface energy, whatever the substrate. With one disputed pair, Cu on TiB₂, the method is no better than predicting no change. The height is unchecked. Those pairs are all on TiB₂, ZrB₂ and HfB₂, so the other borides are unchecked, as are films of Sb, Bi and compounds.", "properties": {"work of adhesion": {"bar": "missed, with an error in a change of 1.21 J/m² where at most 0.45 was allowed, and 55% of signs right where 80% were needed", "least_change_taken_as_resolved": "1.3 J/m²"}}}, "known_limit": "The work to part is the strained film's, while the metal's surface energy is the unstrained one. The contact angle, the cap on the work of adhesion and any interface energy therefore mix the two, and may be biased where the strain changes the film's area by over 5%, as it does in this cell. The size of that bias wasn't calculated.", "work_of_adhesion_J_per_m2": 5.0, "work_to_part_J_per_m2": 5.25, "work_to_part_before_sides_relax_J_per_m2": 5.78, "work_to_part_by_PET_MAD_J_per_m2": 4.34, "given_back_as_sides_relax_J_per_m2": {"film": 0.23, "ceramic": 0.31}, "contact_angle_degrees": 0, "metal_surface_energy_J_per_m2": 2.5, "ceramic_surface_energy_mean_of_both_faces_J_per_m2": 3.74, "first_layer_above_highest_ceramic_atom_angstrom": 1.91, "first_layer_to_nearest_ceramic_atom": {"Pt–Re": {"least_angstrom": 2.58, "mean_angstrom": 2.79, "film_atoms": 9, "film_atoms_near_the_least": 6, "near_means_within_angstrom": 0.35}, "Pt–B": {"least_angstrom": 2.05, "mean_angstrom": 2.4, "film_atoms": 9, "film_atoms_near_the_least": 6, "near_means_within_angstrom": 0.35}}, "in_the_top_angstrom_of_a_cell_of_the_bare_face": "2 Re and 4 B", "area_angstrom2": 64.8, "film_principal_strains": [-0.0033, -0.0623], "angle_as_laid_between_film_shortest_in_plane_bond_and_face_shortest_repeat_degrees": 17.8, "k_mesh": [4, 3, 1], "crystals": ["ReB₂ is indexed in P63/mmc, with a = 2.897 Å, c = 7.457 Å, as DFT relaxed it. It started from the Crystallography Open Database's entry 2310090, which PET-MAD relaxed first."], "structure_relaxed_by_PET_MAD": {"cell_angstrom": [[2.897, 7.457, 0.0], [-8.692, 0.0, 0.0], [0.0, 0.0, 27.375]], "elements": ["Re", "Re", "Re", "B", "B", "B", "B", "B", "B", "Re", "Re", "Re", "B", "B", "B", "B", "B", "B", "Re", "Re", "Re", "B", "B", "B", "B", "B", "B", "Re", "Re", "Re", "B", "B", "B", "B", "B", "B", "Re", "Re", "Re", "B", "B", "B", "B", "B", "B", "Re", "Re", "Re", "B", "B", "B", "B", "B", "B", "Re", "Re", "Re", "B", "B", "B", "B", "B", "B", "Re", "Re", "Re", "B", "B", "B", "B", "B", "B", "Pt", "Pt", "Pt", "Pt", "Pt", "Pt", "Pt", "Pt", "Pt", "Pt", "Pt", "Pt", "Pt", "Pt", "Pt", "Pt", "Pt", "Pt", "Pt", "Pt", "Pt", "Pt", "Pt", "Pt", "Pt", "Pt", "Pt", "Pt", "Pt", "Pt", "Pt", "Pt", "Pt", "Pt", "Pt", "Pt"], "positions_angstrom": [[-5.793, 1.864, 5.502], [-2.896, 1.864, 5.502], [0.001, 1.864, 5.502], [-5.793, 4.072, 5.5], [-2.896, 4.072, 5.5], [0.002, 4.072, 5.5], [-5.793, 7.113, 5.502], [-2.896, 7.113, 5.502], [0.001, 7.113, 5.502], [-4.345, 5.592, 6.213], [-1.448, 5.592, 6.213], [1.45, 5.592, 6.213], [-4.345, 3.374, 6.113], [-1.447, 3.374, 6.113], [-7.242, 3.374, 6.113], [-4.345, 0.354, 6.113], [-1.447, 0.354, 6.113], [-7.242, 0.354, 6.113], [-4.346, 1.864, 7.865], [-1.448, 1.864, 7.865], [-7.243, 1.864, 7.865], [-4.346, 4.079, 7.872], [-1.448, 4.079, 7.872], [1.449, 4.079, 7.872], [-4.346, 7.106, 7.872], [-1.448, 7.106, 7.872], [1.449, 7.106, 7.872], [-5.794, 5.593, 8.704], [-2.897, 5.593, 8.704], [-0.0, 5.593, 8.704], [-5.794, 3.37, 8.704], [-2.897, 3.37, 8.704], [0.0, 3.37, 8.704], [-5.794, 0.358, 8.704], [-2.897, 0.358, 8.704], [0.0, 0.358, 8.704], [-5.792, 1.86, 10.401], [-2.895, 1.861, 10.393], [0.002, 1.864, 10.4], [-5.79, 4.083, 10.382], [-2.9, 4.083, 10.383], [0.008, 4.086, 10.382], [-5.792, 7.102, 10.382], [-2.906, 7.099, 10.383], [-0.001, 7.1, 10.383], [-4.35, 5.588, 11.234], [-1.453, 5.589, 11.217], [1.46, 5.592, 11.223], [-4.347, 3.365, 11.225], [-1.444, 3.373, 11.208], [-7.234, 3.372, 11.23], [-4.354, 0.351, 11.215], [-1.448, 0.36, 11.214], [-7.247, 0.357, 11.237], [-4.358, 1.839, 12.885], [-1.429, 1.876, 12.884], [-7.24, 1.863, 12.901], [-4.341, 4.069, 12.903], [-1.417, 4.1, 12.881], [1.485, 4.089, 12.911], [-4.365, 7.096, 12.924], [-1.49, 7.083, 12.899], [1.438, 7.108, 12.882], [-5.8, 5.598, 13.702], [-2.902, 5.544, 13.685], [0.009, 5.617, 13.637], [-5.76, 3.354, 13.796], [-2.878, 3.352, 13.643], [0.031, 3.398, 13.674], [-5.832, 0.328, 13.765], [-2.921, 0.361, 13.641], [-0.026, 0.361, 13.746], [-5.642, 9.804, 15.45], [-2.935, 9.159, 15.397], [-9.051, 8.234, 15.638], [-6.5, 7.323, 15.735], [-3.895, 6.681, 15.832], [-10.054, 5.761, 15.891], [-7.527, 4.824, 15.852], [-2.019, 11.626, 15.779], [-8.187, 10.749, 15.664], [-6.335, 11.489, 17.849], [-3.762, 10.666, 17.811], [-1.209, 9.891, 17.783], [-7.332, 9.058, 17.761], [-4.778, 8.264, 17.812], [-2.204, 7.465, 17.843], [-8.313, 6.594, 17.862], [-5.723, 5.748, 17.882], [-3.132, 4.908, 17.868], [-5.56, 9.886, 19.912], [-2.984, 9.057, 19.912], [-9.101, 8.229, 19.912], [-6.526, 7.4, 19.912], [-3.95, 6.572, 19.912], [-10.067, 5.743, 19.912], [-7.491, 4.914, 19.912], [-2.019, 11.543, 19.912], [-8.135, 10.714, 19.912], [-6.365, 11.543, 21.875], [-3.789, 10.714, 21.875], [-1.214, 9.886, 21.875], [-7.33, 9.057, 21.875], [-4.755, 8.229, 21.875], [-2.18, 7.4, 21.875], [-8.296, 6.572, 21.875], [-5.721, 5.743, 21.875], [-3.146, 4.915, 21.875]]}, "structure_relaxed_by_DFT": {"cell_angstrom": [[2.897, 7.457, 0.0], [-8.692, 0.0, 0.0], [0.0, 0.0, 27.375]], "elements": ["Re", "Re", "Re", "B", "B", "B", "B", "B", "B", "Re", "Re", "Re", "B", "B", "B", "B", "B", "B", "Re", "Re", "Re", "B", "B", "B", "B", "B", "B", "Re", "Re", "Re", "B", "B", "B", "B", "B", "B", "Re", "Re", "Re", "B", "B", "B", "B", "B", "B", "Re", "Re", "Re", "B", "B", "B", "B", "B", "B", "Re", "Re", "Re", "B", "B", "B", "B", "B", "B", "Re", "Re", "Re", "B", "B", "B", "B", "B", "B", "Pt", "Pt", "Pt", "Pt", "Pt", "Pt", "Pt", "Pt", "Pt", "Pt", "Pt", "Pt", "Pt", "Pt", "Pt", "Pt", "Pt", "Pt", "Pt", "Pt", "Pt", "Pt", "Pt", "Pt", "Pt", "Pt", "Pt", "Pt", "Pt", "Pt", "Pt", "Pt", "Pt", "Pt", "Pt", "Pt"], "positions_angstrom": [[-5.793, 1.864, 5.502], [-2.896, 1.864, 5.502], [0.001, 1.864, 5.502], [-5.793, 4.072, 5.5], [-2.896, 4.072, 5.5], [0.002, 4.072, 5.5], [-5.793, 7.113, 5.502], [-2.896, 7.113, 5.502], [0.001, 7.113, 5.502], [-4.345, 5.592, 6.213], [-1.448, 5.592, 6.213], [1.45, 5.592, 6.213], [-4.345, 3.374, 6.113], [-1.447, 3.374, 6.113], [-7.242, 3.374, 6.113], [-4.345, 0.354, 6.113], [-1.447, 0.354, 6.113], [-7.242, 0.354, 6.113], [-4.346, 1.864, 7.865], [-1.448, 1.864, 7.865], [-7.243, 1.864, 7.865], [-4.346, 4.079, 7.872], [-1.448, 4.079, 7.872], [1.449, 4.079, 7.872], [-4.346, 7.106, 7.872], [-1.448, 7.106, 7.872], [1.449, 7.106, 7.872], [-5.794, 5.593, 8.704], [-2.897, 5.593, 8.704], [0.0, 5.593, 8.704], [-5.794, 3.37, 8.704], [-2.897, 3.37, 8.704], [0.0, 3.37, 8.704], [-5.794, 0.358, 8.704], [-2.897, 0.358, 8.704], [0.0, 0.358, 8.704], [-5.797, 1.863, 10.407], [-2.897, 1.864, 10.406], [0.003, 1.865, 10.406], [-5.792, 4.088, 10.381], [-2.9, 4.09, 10.383], [0.009, 4.091, 10.382], [-5.791, 7.097, 10.382], [-2.907, 7.094, 10.382], [-0.002, 7.094, 10.382], [-4.352, 5.59, 11.233], [-1.453, 5.592, 11.22], [1.458, 5.594, 11.225], [-4.348, 3.367, 11.219], [-1.442, 3.374, 11.204], [-7.235, 3.374, 11.228], [-4.356, 0.352, 11.21], [-1.447, 0.361, 11.208], [-7.248, 0.355, 11.232], [-4.366, 1.848, 12.863], [-1.433, 1.88, 12.863], [-7.243, 1.866, 12.89], [-4.355, 4.082, 12.9], [-1.415, 4.11, 12.884], [1.488, 4.097, 12.918], [-4.366, 7.089, 12.92], [-1.497, 7.08, 12.895], [1.446, 7.099, 12.881], [-5.806, 5.604, 13.737], [-2.899, 5.54, 13.729], [0.002, 5.636, 13.701], [-5.752, 3.343, 13.781], [-2.88, 3.35, 13.609], [0.029, 3.39, 13.649], [-5.834, 0.344, 13.722], [-2.918, 0.376, 13.592], [-0.03, 0.37, 13.717], [-5.625, 9.888, 15.47], [-2.917, 9.14, 15.36], [-9.018, 8.184, 15.587], [-6.434, 7.396, 15.723], [-3.865, 6.67, 15.85], [-10.061, 5.731, 15.931], [-7.517, 4.89, 15.873], [-2.037, 11.605, 15.788], [-8.209, 10.721, 15.616], [-6.322, 11.492, 17.862], [-3.747, 10.661, 17.796], [-1.204, 9.853, 17.745], [-7.323, 9.072, 17.732], [-4.767, 8.276, 17.816], [-2.204, 7.448, 17.854], [-8.3, 6.612, 17.864], [-5.716, 5.759, 17.873], [-3.139, 4.875, 17.864], [-5.56, 9.88, 19.889], [-2.985, 9.052, 19.889], [-9.101, 8.223, 19.889], [-6.526, 7.394, 19.889], [-3.95, 6.566, 19.889], [-10.067, 5.737, 19.889], [-7.492, 4.909, 19.889], [-2.019, 11.537, 19.889], [-8.135, 10.709, 19.889], [-6.365, 11.537, 21.852], [-3.79, 10.709, 21.852], [-1.214, 9.88, 21.852], [-7.331, 9.052, 21.852], [-4.755, 8.223, 21.852], [-2.18, 7.394, 21.852], [-8.296, 6.566, 21.852], [-5.721, 5.737, 21.852], [-3.146, 4.909, 21.852]]}, "work_of_adhesion_is_capped": "The calculated work to part is larger than the metal's own work of cohesion, so the work of adhesion is the latter. The work to part is the interface's, and a margin of under about 0.1 J/m² doesn't settle which would break first.", "run_times": ["search of a film's placings with PET-MAD (108 atoms): 74 s on 16 vCPUs (AMD EPYC).", "r²SCAN+rVV10 relaxation of a slab, 5 runs (36 to 108 atoms): 44 to 250 s each on 16 vCPUs (AMD EPYC, Intel Xeon)."]}